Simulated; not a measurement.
{"formula": "Hf6Pd7Ga16", "space_group": "Fm-3m", "property": "pair of antisites", "of": {"defect": "Ga and Hf on each other's sites", "ends_as": "another defect, in which an exchanged atom lies far from the site that it was given", "charge": 0}, "method": {"name": "r²SCAN supercell, relaxed in a fixed cell", "program": "dft", "known_error": "It wasn't checked against measurement; in our tests larger cells changed it by up to 0.52 eV, and may change it by more where the two atoms aren't neighbours or leave their sites."}, "notes": ["Two nearby atoms of unlike elements, from among Ga, Hf and Pd, were exchanged in a supercell of 58 atoms that repeats every 8.7 Å, and all atoms were relaxed in the fixed cell.", "An element's sites are numbered in the order in which the structure lists them.", "The values leave out spin–orbit coupling."], "values": {"energy_to_exchange_two_nearby_atoms_eV": -0.37}, "structure": {"cell": {"a": 12.35}, "sites": [["Hf", "24e", 0.3145, 0, 0], ["Pd", "4a", 0, 0, 0], ["Pd", "24d", 0, 0.25, 0.25], ["Ga", "32f", 0.1217, 0.1217, 0.1217], ["Ga", "32f", 0.3394, 0.3394, 0.3394]], "relaxed_in": "r²SCAN", "starting_structure": "a calculated one from the Materials Project"}, "ground_state": {"method": "r²SCAN", "program": "dft", "energy_above_hull_meV_per_atom": 52, "magnetic_order": "none"}, "notes_on_the_results": {"notes": ["The cheapest pair is Ga1–Hf (3.19 Å), whose exchange takes −0.37 eV. Since that is below zero, the crystal is lower with some atoms exchanged than in this order.", "The exchanged Ga ends 1.9 Å from the site that it was given, so the energy is that of what the swap turns into, and not of a plain pair of antisites. The distances that shorten by 0.4 Å or more, to under 3.6 Å, are 4 Ga–Hf from 3.24 to 2.68 Å, 1 Ga–Hf from 4.58 to 2.84 Å, 1 Hf–Pd from 3.88 to 3.29 Å, 2 Hf–Pd from 3.88 to 3.43 Å, 4 Ga–Ga from 3.97 to 3.38 Å and 2 Ga–Ga from 5.11 to 3.55 Å. One Ga atom moves by 1.9 Å.", "One Ga lies 7.3 Å away, about as far as the supercell reaches, yet its bond to one Ga, which is 6.9 Å from the defect, goes from 3.01 to 2.89 Å. So the distortion may be that of the defect and its copies together, and a lone one's may differ. A learned potential (PET-OMat) gave DFT its first guesses, and found no other low minimum by pushing the atoms around this pair, leaving aside any in which it goes back. Also relaxed: Ga1–Pd2 (2.70 Å), 1.04 eV higher; Ga1–Pd1 (2.60 Å), 1.16 eV higher. That comparison is only on the relaxation's coarser k-points. Further pairs were relaxed only with that potential, which puts Ga2–Hf (2.82 Å), Ga2–Pd2 (2.52 Å), Hf–Pd1 (3.88 Å) and 2 more higher, though it can misrank them."]}, "run_times": {"this_property": ["The learned potential PET-OMat, relaxations of a supercell with an antisite pair (58 atoms, 8 defect positions): 49 s on 16 vCPUs (AMD EPYC).", "r²SCAN relaxation in a fixed cell, 4 runs (58 atoms, 25 k-points): from 1.7 min (6 steps) to 2.6 min (7 steps) on 16 vCPUs (AMD EPYC), summing to 8.5 min.", "r²SCAN single point, 9 runs: from 35 s (29 atoms, 400 k-points) to 8.4 min (58 atoms, 200 k-points) on 16 vCPUs (AMD EPYC), summing to 27 min.", "r²SCAN single point (29 atoms, 50 k-points): 27 s on 4 vCPUs (AMD EPYC).", "Together these used 9.8 vCPU-hours.", "Its runs, timed or not, include those on the perfect crystal."]}}